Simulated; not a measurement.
{"formula": "Ti2Ir", "space_group": "Cmcm", "property": "orbital make-up of the electronic states", "method": {"name": "r²SCAN, with Löwdin's projections of the states", "program": "our DFT code", "known_error": "In our tests on 61 crystals, our DFT code and VASP agreed within 0.05 eV on a centre and 1 point on a share nine times in ten, but another choice of orbitals often changes a share by 10 to 60% of itself, and typically moves a centre by 0.1 eV, or by 0.3 for an early metal's d and 0.7 for a metal's p."}, "notes": ["Our DFT code projects the states on free atoms' orbitals, made orthogonal by Löwdin's method, and our own script averages over energy, so counts and shares are approximate.", "A shell's centre is the mean energy of the middle 80% of its filled states, over all its element's atoms, and its marks are the means around their 10% and 90% points. Its count includes its share of the bonds, so a formally empty shell has one too.", "Energies are from the Fermi level, and states are counted down to −12 eV, or −17 for Ti 3d. A shell may have gaps between its marks, so its centre is a mean and needn't be a level. Weight in a distant band can pull a mark far out, and the centre too.", "Densities of states are of both spins, and are converged to about 5%, except beside narrow peaks and in dips. Those at the Fermi level are averaged over about 0.1 eV, so beside a steep edge they take in its tail.", "The rest of the states lies in shells that aren't named, such as most elements' outer s, or in no orbital, as between the atoms. Most metals' empty p shells aren't projected on, so their neighbours' counts and shares take in part of that weight.", "These states are calculated without spin–orbit coupling, which would split Ir 5d."], "values": {"filled_shells": {"Ti 3d": {"electrons_per_atom": 2.9, "centre_eV": -2.05, "lower_mark_eV": -4.8, "upper_mark_eV": -0.4}, "Ir 5d": {"electrons_per_atom": 7.9, "centre_eV": -3.89, "lower_mark_eV": -5.2, "upper_mark_eV": -2.4}}, "states_at_the_fermi_level_per_eV_per_atom": 0.6, "mean_states_per_eV_per_atom_in_ranges_from_the_fermi_level": {"−1.5 to 0 eV": 0.79, "−0.3 to 0 eV": 0.65, "0 to 0.3 eV": 0.7, "0 to 1.5 eV": 1.34}, "shares_at_the_fermi_level_percent": {"Ti 3d": 78, "Ir 5d": 9, "the rest": 13}, "states_at_the_fermi_level_per_eV_per_atom_of_its_element": {"Ti 3d": 0.7, "Ir 5d": 0.16}}, "structure": {"cell": {"a": 3.066, "b": 13.478, "c": 4.418}, "sites": [["Ti", "4c", 0, 0.083, 0.25], ["Ti", "4c", 0, 0.7556, 0.25], ["Ir", "4c", 0, 0.4183, 0.25]], "relaxed_in": "r²SCAN", "starting_structure": "a calculated one from the Open Quantum Materials Database"}, "ground_state": {"method": "r²SCAN", "program": "our DFT code", "energy_above_hull_meV_per_atom": 20, "magnetic_order": "none"}, "notes_on_the_results": {"notes": ["Within 1.5 eV of the Fermi level the density of states, per eV and atom and averaged over about 0.1 eV, is highest (1.83) at +1.30 eV. Within 1.5 eV of the Fermi level it is lowest (0.58) at −0.40 eV.", "The remaining notes are on the crystal's structure and ground state.", "The crystal lies 20 meV per atom above another structure of this formula, one built by analogy with a form of Ti₂Rh, in space group I4/mmm."]}, "run_times": {"this_property": ["Our DFT code, r²SCAN single point with density of states (6 atoms, 1,152 k-points, 7,260-point k-mesh for the density of states): 21 s on 16 vCPUs (AMD EPYC)."]}}